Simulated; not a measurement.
{"series": "Pb on Ga in InGaZnO₄", "what_changes": "the dopant's concentration, and with it the shape of its ordered array", "about": "These values are gathered from the members' own records, and the series may have further members that aren't given here. A pair of members is compared in the methods that have both. The methods disagree on it if two put it in opposite orders, each by more than any stated margin, and it's otherwise too close to tell if one is within that margin. Signs are counted likewise. A percentage is null where the mean size is within the margin. Agreement between methods doesn't show that they're right.", "quantities": [{"quantity": "free electrons for each dopant, with holes negative", "methods_and_checks": ["Plane-wave PAW calculations in VASP 6.6.1 (our patched build) of ordered supercells with the undoped lattice, on r²SCAN's structures (with rVV10 in a layered host), with no spin–orbit coupling. Our own script unfolds their bands onto the host's."], "members": [{"member": "6.25% of the Ga sites (7.7×10²⁰ cm⁻³)", "note": "In r²SCAN, TASK and LAK it has a moment. In r²SCAN its carriers are neither clearly free nor clearly bound. In r²SCAN, TASK and LAK a band edge isn't well defined.", "TASK": 0.0, "LAK": 0.0}, {"member": "11.1% of the Ga sites (1.4×10²¹ cm⁻³)", "note": "In HSE06, r²SCAN, TASK and LAK it has a moment. In r²SCAN and LAK its carriers are neither clearly free nor clearly bound. In HSE06, r²SCAN, TASK and LAK a band edge isn't well defined.", "HSE06": 0.0, "TASK": 0.0}, {"member": "25% of the Ga sites (3.1×10²¹ cm⁻³)", "note": "In HSE06, TASK and LAK it has a moment. In HSE06, r²SCAN, TASK and LAK its carriers are neither clearly free nor clearly bound. In HSE06, r²SCAN, TASK and LAK a band edge isn't well defined."}]}, {"quantity": "the gap between the cell's own filled and empty bands, at the undoped lattice, in eV", "methods_and_checks": ["Plane-wave PAW calculations in VASP 6.6.1 (our patched build) of ordered supercells with the undoped lattice, on r²SCAN's structures (with rVV10 in a layered host), with no spin–orbit coupling. Our own script unfolds their bands onto the host's. It's over the k-points that were run, and counts the dopant's own bands. It's negative where they overlap, and isn't given where the carriers are clearly free or a band is partly filled. "], "members": [{"member": "6.25% of the Ga sites (7.7×10²⁰ cm⁻³)", "note": "In r²SCAN, TASK and LAK it has a moment. In r²SCAN its carriers are neither clearly free nor clearly bound. In r²SCAN, TASK and LAK a band edge isn't well defined.", "r²SCAN": -0.061, "TASK": 0.425, "LAK": 0.202}, {"member": "11.1% of the Ga sites (1.4×10²¹ cm⁻³)", "note": "In HSE06, r²SCAN, TASK and LAK it has a moment. In r²SCAN and LAK its carriers are neither clearly free nor clearly bound. In HSE06, r²SCAN, TASK and LAK a band edge isn't well defined.", "HSE06": 0.41, "r²SCAN": -0.293, "TASK": 0.203, "LAK": -0.035}, {"member": "25% of the Ga sites (3.1×10²¹ cm⁻³)", "note": "In HSE06, TASK and LAK it has a moment. In HSE06, r²SCAN, TASK and LAK its carriers are neither clearly free nor clearly bound. In HSE06, r²SCAN, TASK and LAK a band edge isn't well defined.", "HSE06": -0.491}], "agreement": {"margin": 0.01, "all methods": {"on_each_member's_sign": {"agree": 0, "disagree": 2}, "on_each_pair's_order": {"agree": 1, "disagree": 0}}, "TASK against r²SCAN": {"on_each_member's_sign": {"agree": 0, "disagree": 2}, "on_each_pair's_order": {"agree": 1, "disagree": 0}, "mean_difference": 0.491, "mean_absolute_difference_as_percent_of_the_mean_size": 277.4, "mean_absolute_difference_in_changes_between_members_as_percent_of_their_mean_size": 4.3}, "LAK against r²SCAN": {"on_each_member's_sign": {"agree": 1, "disagree": 1}, "on_each_pair's_order": {"agree": 1, "disagree": 0}, "mean_difference": 0.261, "mean_absolute_difference_as_percent_of_the_mean_size": 147.2, "mean_absolute_difference_in_changes_between_members_as_percent_of_their_mean_size": 2.2}}}, {"quantity": "the lattice's mean linear strain over the dopants' density, in Å³", "methods_and_checks": ["r²SCAN in VASP 6.6.1 (our patched build): the stress of an ordered supercell, relaxed at the undoped lattice, over the host's stiffness. Against measured lattices, for 17 dopants in Si, Ge, diamond, GaAs, GaSb and two oxides, the median error in the strain over the dopants' density was 0.25 Å³, or 9%, with every sign right, which passed our check. In those oxides, Nb's in SrTiO₃ was 1% too large, and Sn's in In₂O₃ 37% too small. It has no layered host."], "members": [{"member": "6.25% of the Ga sites (7.7×10²⁰ cm⁻³)", "note": "In r²SCAN, TASK and LAK it has a moment. In r²SCAN its carriers are neither clearly free nor clearly bound. In r²SCAN, TASK and LAK a band edge isn't well defined.", "r²SCAN": 5.21}, {"member": "11.1% of the Ga sites (1.4×10²¹ cm⁻³)", "note": "In HSE06, r²SCAN, TASK and LAK it has a moment. In r²SCAN and LAK its carriers are neither clearly free nor clearly bound. In HSE06, r²SCAN, TASK and LAK a band edge isn't well defined.", "r²SCAN": 5.28}, {"member": "25% of the Ga sites (3.1×10²¹ cm⁻³)", "note": "In HSE06, TASK and LAK it has a moment. In HSE06, r²SCAN, TASK and LAK its carriers are neither clearly free nor clearly bound. In HSE06, r²SCAN, TASK and LAK a band edge isn't well defined.", "r²SCAN": 5.32}]}]}